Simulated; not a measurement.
{"material": "amorphous Hf₅₅Ti₃₀Y₁₅ oxide", "nominal_atomic_percent": {"Hf": 18.8, "O": 65.81, "Ti": 10.26, "Y": 5.13}, "how_its_cells_were_made": "The learned potential PET-MAD-S 1.6 cooled 6 melts of about 101 atoms (starting temperature 4100 to 4400 K) at 89 to 97 K/ps, with its pressure corrected to DFT's, to 45% of their starting temperature, and then to 300 K in a few ps. VASP, in r²SCAN+rVV10 without spin, then relaxed each glass's atoms and volume at 0 K. Springs kept the hot anions from pairing. So fast a quench leaves more disorder than a real glass has, and the composition may really crystallise or unmix.", "cell": "Number 5 of 6. One cell's values scatter about the glass's.", "atoms_in_the_cell": {"Hf": 19, "O": 67, "Ti": 10, "Y": 6}, "structure": {"method": "A learned potential's quench, last relaxed in r²SCAN+rVV10 by our DFT code.", "cubic_cell_side_angstrom": 10.695, "positions_angstrom": {"Hf": [[0.93, 4.19, 0.77], [7.79, 1.93, 4.55], [5.98, 6.73, 0.99], [3.44, 9.5, 7.64], [6.1, 7.44, 8.16], [1.81, 3.03, 3.78], [6.18, 1.52, 7.95], [6.0, 4.42, 8.9], [9.88, 9.64, 3.9], [7.02, 9.87, 10.12], [1.13, 3.89, 6.81], [6.8, 9.95, 2.67], [7.44, 7.55, 4.61], [5.19, 0.2, 5.34], [3.42, 6.25, 5.82], [2.84, 2.28, 9.65], [9.3, 6.77, 9.22], [9.66, 1.88, 9.24], [9.78, 1.17, 1.69]], "O": [[5.31, 8.93, 9.34], [8.8, 2.66, 0.53], [0.74, 2.38, 2.13], [9.86, 5.51, 7.43], [10.13, 3.11, 7.67], [0.37, 7.88, 3.36], [6.36, 8.75, 1.04], [7.52, 5.72, 8.25], [10.31, 0.47, 7.9], [5.22, 10.5, 7.39], [3.34, 1.75, 3.74], [4.88, 5.11, 1.92], [7.81, 8.31, 9.06], [6.4, 6.79, 2.99], [8.5, 0.4, 3.27], [10.16, 8.12, 7.9], [2.67, 4.37, 10.35], [6.09, 1.02, 3.66], [6.81, 4.14, 0.09], [10.34, 7.98, 10.55], [4.02, 7.29, 0.84], [4.86, 2.79, 9.13], [3.33, 6.78, 3.61], [6.19, 9.28, 4.48], [9.25, 2.68, 3.37], [3.05, 4.21, 5.33], [9.99, 5.03, 10.26], [4.57, 10.18, 2.34], [2.01, 7.61, 5.56], [3.33, 1.37, 0.85], [1.02, 10.35, 4.51], [7.67, 4.61, 2.6], [7.86, 0.37, 8.7], [8.76, 6.01, 4.68], [9.22, 8.44, 5.39], [2.06, 9.02, 1.51], [1.91, 5.71, 7.29], [3.63, 9.78, 5.52], [2.3, 2.78, 7.84], [5.81, 0.81, 10.02], [7.01, 8.02, 6.55], [4.55, 5.05, 7.46], [4.21, 7.57, 7.29], [2.52, 8.39, 9.24], [6.52, 3.56, 7.06], [2.9, 0.23, 9.22], [10.13, 0.4, 10.5], [1.59, 9.98, 7.11], [7.81, 2.87, 8.81], [2.33, 4.37, 2.4], [10.09, 4.87, 2.09], [5.73, 2.45, 1.65], [7.6, 0.44, 0.99], [0.43, 4.59, 4.77], [8.24, 8.58, 3.04], [9.55, 0.34, 5.5], [4.7, 2.01, 6.3], [0.78, 2.62, 10.11], [7.94, 6.41, 0.31], [7.13, 0.87, 6.17], [5.33, 6.18, 9.69], [6.13, 3.38, 4.44], [8.6, 3.58, 5.58], [1.49, 6.38, 1.05], [1.09, 2.2, 5.53], [10.42, 9.96, 1.98], [5.38, 5.67, 5.07]], "Ti": [[9.46, 4.51, 3.83], [6.79, 2.17, 0.32], [4.97, 3.78, 5.95], [0.53, 8.1, 1.53], [4.36, 1.33, 2.31], [8.53, 4.73, 0.86], [3.12, 6.05, 2.01], [6.0, 4.94, 3.38], [8.56, 4.13, 7.29], [0.6, 0.53, 6.13]], "Y": [[2.53, 8.92, 3.83], [3.05, 6.26, 9.22], [3.75, 9.61, 0.23], [8.57, 9.71, 7.09], [10.69, 6.9, 5.9], [0.62, 9.61, 9.19]]}}, "density": {"method": "The volume that VASP's r²SCAN+rVV10 gave after the learned potential's quench.", "known_error": "It was 4% from the measured density (root mean square) in 45 oxide glasses and dense films.", "g_per_cm3": 7.43}, "thermal_conductivity": {"method": "Calculated by the harmonic theory of Allen and Feldman, in r²SCAN+rVV10 without spin, by our plane-wave PAW DFT code. That relaxed the cell's atoms again at its volume, to 0.003 eV/Å, and found its force constants by perturbation theory, at 500 eV and Γ. They were interpolated to 4×4×4 wavevectors, with the long-ranged forces of the Born charges. A mode's diffusivity sums its couplings to the others by the heat flux, and we gave that sum's delta function a Gaussian's standard deviation of 1.1 meV, which is four spacings of the lower half of the modes. The modes have Bose–Einstein statistics, and the structure is frozen at every temperature. Anharmonicity, the long free paths of sound waves, any electrons' heat and a film's interfaces are left out.", "known_error": "It usually reads low, and it failed its check on films. For about 55 bulk oxide glasses at room temperature, it gave a median 0.8 of the measured value, and 0.65 to 1.1 for eight in ten. About a quarter of those were measured as diffusivities, which we multiplied by our own heat capacities. For 19 oxide and nitride films the median was 0.8 too, but that range was 0.5 to 1.6, and it predicted the changes between one laboratory's films no better than assuming none. In–Zn and In–Ga–Zn oxides read 0.45 to 0.75, and no oxide of Hf or Zr could be checked. Other temperatures are nearly unchecked, and the cold values can be much lower still, as Si₃N₄'s was at 100 K.", "at_300_k_w_per_m_k": 0.907, "along_x_y_and_z_at_300_k_w_per_m_k": [0.852, 0.859, 1.01], "by_temperature_w_per_m_k": {"100 K": 0.417, "150 K": 0.597, "200 K": 0.735, "250 K": 0.835, "300 K": 0.907, "400 K": 0.997, "500 K": 1.05, "600 K": 1.08}}, "dielectric_response": {"method": "Perturbation theory in r²SCAN+rVV10 by our DFT code, on a shifted 2×2×2 mesh, with the ions' part from the harmonic modes at Γ. One soft mode can dominate that part in a cell.", "known_error": "These weren't themselves checked against measurements. In 356 oxide cells both constants were a median 2% above those of a method in VASP, whose static constant erred by about 25% against measured oxides. That one was 1.6 to 1.8 times too high for five of nine films with much La or Zr, and only 0.4 to 0.6 of the four highest measured constants, those of Nb₂O₅, SrTa₂O₆, LaLuO₃ and a bismuth borate.", "electronic_dielectric_constant": 4.69, "static_dielectric_constant": 23.7, "mean_born_charges_e": {"Hf": 5.16, "O": -2.53, "Ti": 4.73, "Y": 4.02}}, "run_times": ["r²SCAN+rVV10 relaxation, perturbation theory with a field and Allen–Feldman sums in our DFT code (102 atoms): 780 s on 16 vCPUs (AMD EPYC)."]}